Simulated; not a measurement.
{"formula": "Zr4RhGa", "space_group": "I422", "property": "optical response and colour of a metal", "method": {"name": "r²SCAN", "program": "dft", "known_error": "In our tests on 21 metals, its reflectance near 633 nm missed the measured one by 4 percentage points in the median, but by 19 to 28 in copper, TiN and AuAl₂, and in an earlier test by 38 in VN."}, "notes": ["The spectrum is that of independent particles, without local fields or spin–orbit coupling. The free electrons' damping isn't calculated, but taken as 0.1 eV. The transitions between bands are smeared by 0.1 eV, and their lifetimes, which would smooth peaks and dips, are left out.", "A reflectance is a flat surface's at normal incidence, and the colour is that of its mirror reflection in daylight. They and ε are means over polarisations. The film is free-standing and has that mean ε, and the sunlight is AM1.5G. The sphere is far smaller than the wavelength, and a value for a range is a mean over photon energy.", "The lowest plasmon is taken as the first energy at which ε₁ rises through zero with an ε₂ under 2, or under 5 if that zero is sharp. The strongest peak of energy loss can lie far higher. Over 8 eV ε₁ often grazes zero, so the plasmon can be many eV wide, and another zero could have counted. Its energy hasn't been tested against measurement."], "structure": {"cell": {"a": 6.68, "c": 5.355}, "sites": [["Zr", "8j", 0.341, 0.841, 0.25], ["Rh", "2a", 0, 0, 0], ["Ga", "2b", 0, 0, 0.5]], "relaxed_in": "r²SCAN", "starting_structure": "a calculated one from the Alexandria database"}, "values": {"unscreened_plasma_energy_of_free_electrons_eV": 3.09, "least_unscreened_plasma_energy_over_polarisations_eV": 2.27, "polarisation_of_plasmon_and_onset": "along c", "lowest_plasmon_eV": 16.59, "interband_onset_eV": null, "reflectance_percent": {"450 nm": 54, "550 nm": 54, "633 nm": 59, "650 nm": 61}, "permittivity_at_633_nm": {"ε1": -6.6, "ε2": 18}, "interband_ε2": {"0.5 eV": 127, "0.75 eV": 77, "1 eV": 54, "1.25 eV": 41, "1.5 eV": 28, "2 eV": 17, "3 eV": 15, "5 eV": 9.4}, "plasmonic_quality_−ε1/ε2_at_633_nm": 0.37, "colour_CIELAB": {"L*": 79, "a*": 4, "b*": 1, "C*": 4}, "sunlight_absorbed_by_an_opaque_piece_percent": 36, "daylight_through_a_10_nm_film_percent": 26, "width_of_hyperbolic_range_eV": 0.0, "absorption_of_a_small_sphere_in_water_um2_per_um3": {"400 to 700 nm": 15, "700 to 1350 nm": 4.1}, "mean_interband_ε2_from_800_to_2500_nm": 60}, "ground_state": {"method": "r²SCAN", "program": "dft", "energy_above_hull_meV_per_atom": 12, "magnetic_order": "none"}, "notes_on_the_results": {"notes": ["The free electrons' plasma energy is 3.09 eV (2.3 across c and 4.3 along c). The plasmon is given for light polarised along c, where the crystal conducts best. That polarisation's ε₁ first rises through zero at 4.67 eV, but with an ε₂ of 9.5 that is too damped to count as a plasmon. The lowest zero that is sharp, or has little loss, is the plasmon at 16.59 eV.", "Up to 8 eV, the mean ε₂ of the transitions between bands has a local peak of 6.1 at 7.4 eV. For light polarised along c, the ε₂ of the transitions between bands is already over 1 at 0.3 eV, the lowest energy that is looked at, so no onset is given. A clear window, in which it stays under 1 just above the plasmon, is looked for only where the plasmon lies under 5 eV.", "At 633 nm, by axis, ε is −3.7 + 16i across c and −12 + 21i along c. Depending on the polarisation, it reflects 55% across c and 68% along c, a contrast of 13 points.", "The absorption of a small sphere of it in water has no strong, clear peak between 0.5 and 5 eV, but rises to 56 μm² per μm³ by 5 eV. The sphere's plasmon needs ε₁ near −3.5 and a small ε₂.", "From 2.13 eV to 2.59 eV, ε₁ is negative for one polarisation and positive for another, and that is the widest of several such stretches. But to count as hyperbolic it has to be larger in size than ε₂ in both, and no such range is 0.05 eV wide. Within that stretch it comes nearest at 2.44 eV, where ε is 1.4 + 18i across c and −4.7 + 14i along c."]}, "run_times": {"this_property": ["r²SCAN single point with independent-particle optics (6 atoms, 8×8×8 k-mesh, 100 bands, k·p interpolation between the k-points): 71 s on 4 vCPUs (AMD EPYC)."]}}